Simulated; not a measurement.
{"formula": "PtF4", "space_group": "P2/c", "property": "lattice thermal conductivity", "of": {"temperature_K": 300}, "method": {"name": "the phonons' Boltzmann equation by relaxation times, with three-phonon and isotope scattering, and wave-like tunnelling between branches, on forces from r²SCAN+rVV10", "program": "The DFT code and phono3py 4.13, with our own scripts for the force constants", "known_error": "In our tests near 300 K, some in PBEsol, crystals that were too anharmonic for this method or had imaginary modes came out at 0.3 to 4 times the measured value."}, "notes": ["An element's sites are numbered in the order in which the structure lists them.", "Wavevectors q are in the reciprocal axes of the conventional cell.", "The values leave out spin–orbit coupling.", "The remaining notes are on the crystal's structure and ground state.", "In our tests on compounds of Rh, Ir, Pd, Pt or Au with oxygen or a halogen, the gap in r²SCAN+rVV10 was typically 30 to 50% narrower than HSE06's, which may itself be too wide."], "caution": "Some of these results are doubtful; see the notes after them.", "structure": {"cell": {"a": 4.831, "b": 5.434, "c": 5.453, "beta": 111.54}, "sites": [["Pt", "2e", 0, 0.1338, 0.25], ["F", "4g", 0.2374, 0.1225, 0.0232], ["F", "4g", 0.2411, 0.3633, 0.491]], "relaxed_in": "r²SCAN+rVV10", "starting_structure": "a calculated one from the Open Quantum Materials Database"}, "values": {"conductivity_W_per_m_K": null}, "ground_state": {"method": "r²SCAN+rVV10", "program": "dft", "energy_above_hull_meV_per_atom": 70, "magnetic_order": "none"}, "notes_on_the_results": {"notes": ["The conductivity isn't settled, since the fitted force constants give imaginary phonons, among them a long sound wave of 2i cm⁻¹ at q = (0, 0, 1/9) (in the Brillouin zone of P2/c), moving the atoms mostly along b, with 71% of its kinetic energy on Pt and 29% on F (15% on F2 and 14% on F1), which may be the fit's error or a real instability.", "With the imaginary modes simply left out, phono3py gives 1.7 W/(m K) at 300 K, as a mean over directions, with principal values from 0.61 to 3.5. That is by relaxation times and tunnelling, and without four-phonon scattering. It may be far off, and counts as no value. In our test in DFT, five real crystals with modes of up to 110i cm⁻¹ came out at 0.3 to 1.9 times their measured conductivities.", "In its harmonic spectrum, by frozen waves, a mode at Γ or on the zone's boundary is too soft, beside the calculation's noise, to be sure of its frequency or that it's real.", "The remaining notes are on the crystal's structure and ground state.", "The crystal lies 70 meV per atom above another structure of this formula, a measured one (COD 4030430) in space group Fdd2."]}, "run_times": {"this_property": ["Drawing of randomly displaced supercells: 1 s on 4 vCPUs (AMD EPYC).", "r²SCAN+rVV10 single point, 136 runs: from 4 s (30 atoms, 18 k-points) to 54 s (50 atoms, 3×3×3 k-mesh) on 16 vCPUs, summing to 35 min.", "r²SCAN+rVV10 single point, 10 runs: from 19 s (30 atoms, 12 k-points) to 34 s (40 atoms, 2×2×2 k-mesh) on 4 vCPUs (Intel Xeon), summing to 3.9 min.", "r²SCAN DFPT permittivity and Born charges with their ground state (10 atoms, 120 k-points, further k-points of its own for the field's response): 7 s on 16 vCPUs (AMD EPYC).", "phono3py, harmonic phonons, after a fit of force constants to given forces (10 atoms, 891 q-points): 53 s on 16 vCPUs (Intel Xeon).", "phono3py, phonon Boltzmann transport by relaxation times with three-phonon scattering, after a fit of force constants to given forces (10 atoms, 891 q-points): 2.9 min on 16 vCPUs (AMD EPYC).", "Together these used 11 vCPU-hours."]}}